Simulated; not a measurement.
{"formula": "BaTeS3", "space_group": "Pnma", "property": "point defect", "of": {"defect": "interstitial H"}, "method": {"name": "HSE06 supercell at one k-point, with the atoms held where r²SCAN+rVV10 left them after a search in PBEsol, and corrected for its size", "program": "VASP 6.6.1, with our DFT code for the band gap and the permittivities, and pydefect 0.10.1 for the correction"}, "notes": ["Charges from +1 to −1 were calculated, in a supercell of 60 atoms whose images lie 10.2 Å apart. There, at one mean-value k-point, away from Γ, VASP relaxed twelve defect structures with PBEsol, and then, with r²SCAN+rVV10, the best at each charge that the defect held. A relaxation stops, often at its first step in the second functional, once it is predicted to gain under 4 meV more in the first or 8 meV in the second, and that gain is counted. One that runs out of steps may have up to 50 meV left. The size correction (after Kumagai and Oba) uses a static permittivity of 11.0 to 17.4 by axis.", "Only its likeliest places were calculated, so a lower one may have been missed. Only the nearest neighbours are listed, so longer bonds may be left out.", "The remaining notes are on the crystal's structure and ground state.", "The gap in r²SCAN+rVV10 is typically 20 to 30% too narrow, by our tests."], "caution": "Some of these results are doubtful; see the notes after them.", "structure": {"cell": {"a": 7.435, "b": 6.912, "c": 10.981}, "sites": [["Ba", "4c", 0.245, 0.25, 0.0869], ["Te", "4c", 0.4767, 0.25, 0.7552], ["S", "4c", 0.1309, 0.25, 0.5556], ["S", "8d", 0.1232, 0.514, 0.8416]], "relaxed_in": "r²SCAN+rVV10", "starting_structure": "a calculated one from the Materials Project"}, "values": {"host_band_gap_eV": 2.68, "stable_charges": [1, -1], "transition_levels": [{"charges": "+1/-1", "above_valence_band_eV": 1.63, "below_conduction_band_eV": 1.05}]}, "ground_state": {"method": "r²SCAN+rVV10", "program": "our DFT code", "energy_above_hull_meV_per_atom": 0, "magnetic_order": "none"}, "notes_on_the_results": {"notes": ["VASP then ran HSE06 on three of the defect's structures and on the perfect cell, with the atoms held. Those are the states that were stable in r²SCAN or might become so, and the hybrid hasn't tested any other charge. The valence-band top is the perfect cell's highest level, moved by r²SCAN's step from its k-point to the true top, and the gap of 2.7 eV is HSE06's by our DFT code. These values leave out spin–orbit coupling, which narrows the ground state's gap by 0.03 eV.", "As the Fermi level rises through the gap, the defect's charge goes from +1 to −1. (+1/−1) lies 1.63 eV above the valence-band top and 1.05 eV below the conduction-band bottom. It takes more than one electron at once (negative U), and there the charge 0 lies 0.16 eV higher.", "Counting from the valence-band top, the study from r²SCAN+rVV10's energies, in the same gap, has (+1/−1) at 1.58 eV.", "At a charge of +1, it has 1 S at 1.39 Å. At a charge of −1, it has 1 S at 1.34 Å.", "HSE06 often makes so wide a gap too narrow, by a few tenths of an eV or, in the widest, by over 2 eV, so levels may lie further from one edge or both than is given, and one just inside the true gap may be missed."], "on_the_method": {"known_error": "This sort of defect wasn't checked systematically, but donors' levels deeper than 0.1 eV were 0.3 eV from measured ones on average, and anion vacancies' 0.5 eV."}}, "run_times": {"this_property": ["Our DFT code, r²SCAN single point, 2 runs (20 atoms): 11 s (24 k-points) and 19 s (72 k-points) on 4 vCPUs (AMD EPYC).", "Our DFT code, r²SCAN single point with band energies, 2 runs (20 atoms, 24 k-points): 7 s (bands at 16 k-points) and 10 s (bands at 44 k-points) on 16 vCPUs (AMD EPYC).", "Our DFT code, r²SCAN single point with band energies (20 atoms, 24 k-points, bands at 14 k-points): 16 s on 4 vCPUs (AMD EPYC).", "Our DFT code, HSE06 single point with band energies (20 atoms, 24 k-points, bands at 3 k-points): 2.4 min on 32 vCPUs (AMD EPYC).", "Our DFT code, r²SCAN single point with band energies (20 atoms, 54 k-points, bands at 4 k-points): 27 s on 4 vCPUs (AMD EPYC).", "Our DFT code, r²SCAN DFPT Γ-point phonons, permittivity and Born charges with their ground state (20 atoms, 36 k-points, 75-point k-mesh for the density and further k-points of its own for the field's response): 2.1 min on 16 vCPUs (AMD EPYC).", "Our DFT code, r²SCAN DFPT Γ-point phonons with their ground state (20 atoms, 96 k-points): 2.2 min on 16 vCPUs (AMD EPYC).", "pydefect, finite-size charge corrections, 14 runs: 2 s each on 4 vCPUs, summing to 28 s.", "Its runs, timed or not, include those on the perfect crystal, and the semilocal search for the defect's structures."]}}